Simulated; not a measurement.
{"what": "The passage of one Ca atom through graphene with a divacancy whose 4 rim atoms are replaced by N.", "series": ["Metals through graphene with a divacancy whose 4 rim atoms are replaced by N (the metal changes)", "Ca through openings in graphene (the opening changes)"], "method": "Plane-wave PAW DFT in our DFT code, with a smooth cutoff about 510 eV, Gaussian smearing of 0.05 eV, a dipole correction and a search for lower electronic states at each minimum and top. Structures, and every value that names no other method, are from r²SCAN+rVV10 on a shifted 2×2 k-mesh, at its own lattice constant. The values of HSE06+rVV10, rev-vdW-DF2, RPBE are single points at those structures, and not their own minima or saddles. HSE06's rVV10 has our DFT code's own fitted damping. RPBE has no dispersion. Each value under energies includes the change that r²SCAN+rVV10 gave on a shifted 4×4 k-mesh. The periodic cell is neutral, with one guest, and the sheet free-standing, with no substrate, metal film or field. Energies are static, with no zero-point or thermal terms, and with collinear spin and no spin–orbit coupling.", "search": "The learned potential PET-MAD-S 1.6 proposed the structures: it dropped the atom on up to ten spots of each face (or of one, where they're alike) and put it at 16 random places in the sheet, all within 2.5 Å of the defect's middle, and relaxed 10 ways through, of which 1 had its minima relaxed in DFT. The minima and tops given here were then relaxed in r²SCAN+rVV10, with every atom free and the cell fixed, the tops by a climbing elastic band. The atom was also dropped into the widest channel in r²SCAN+rVV10 itself. The path is the lowest over all those hops, which may be joined through copies by symmetry. Hops that looked far lower than the highest weren't climbed. No path was tried on which the atom stays behind in place of one of the sheet's, so a lower route may exist.", "lab_check": "The barriers are unchecked, as we found no measured one for a metal's passage through a known opening. Against related measurements, mostly on supported sheets or bulk crystals, r²SCAN+rVV10 missed two of our marks. Taking a top under the free atom's energy plus 0.3 eV as passable, it gave 4 of 5 reported outcomes (3 of them inferred with DFT's help), but not the only one that was blocked, Au at bilayer silica. For K on graphene it gave a binding 46% (0.46 eV) stronger, and a height just over 7% lower, than those on graphite, against marks of 25% and 7%. It met our marks on 6 bond lengths in graphene's holes (1.2% off on average; 4 are EXAFS fits of N-doped carbon powders) and on adatoms' sites and magnetism (5 of 6 right, but not Co's site).", "known_errors": "The search can miss a lower path or minimum. A second one, with other random starts and twice the effort, moved 5 of 58 random cases' barriers by over 0.1 eV: one down by 0.4 eV (53%), and four up by 8 to 14%. Another learned potential led DFT to a barrier over 0.1 eV lower in 2 of 27 (by 4 to 5%), and to such a deeper minimum in 1 of 28 (by 7% of its binding). Cells about twice as large moved 10 barriers by 0.05 eV on average (1.5% of their mean, but 45% of the smallest), and their binding energies by up to 7%, though the cases that depend most on the k-mesh weren't among them. In 4 cases VASP, on the same structures, differed by up to 0.02 eV in the barrier (at most 8%) and up to 0.13 eV in the binding energy (29% of that one).", "definitions": "A minimum counts if the guest has pulled none of the sheet's atoms from its place and lies within 3.3 Å of the defect's axis, or else only where no other was found. A landing is the lowest such one that an atom dropped from that side relaxed into, which can lie within the sheet, or at which the proposed paths stopped at over 0.5 Å from the middle on that side, if the way from there has the same top. A barrier is the path's top over that landing, so it leaves out the energy to get away again afterwards. The binding energy is the free atom's and the empty sheet's, less that of the deepest minimum that counts, which needn't lie on the path. A height is over the sheet's middle plane, as that lies about the atom. The solid metal is fcc Ca.", "empty_sheet": {"cell": "C66N4", "unstrained_lattice_constant_A": 2.455, "faces_are_alike": true, "widest_straight_channel_radius_to_the_nuclei_A": 1.92, "buckling_A": 0.3, "cell_moment_muB": {"r²SCAN+rVV10": 0.0, "HSE06+rVV10": 0.0, "rev-vdW-DF2": 0.0, "RPBE": 0.0}, "work_function_of_the_upper_face_eV": 4.51, "about": "This is the lowest form that was found from starts near the plain cut. One whose atoms have hopped to other sites could be lower.", "largest_move_as_the_opening_relaxed_A": 0.17}, "free_atom_moment_muB": {"r²SCAN+rVV10": 0.0, "HSE06+rVV10": 0.0, "rev-vdW-DF2": 0.0, "RPBE": 0.0}, "outcome": "In r²SCAN+rVV10 the opening holds the atom 5.4 eV more tightly than the perfect sheet does, so getting away costs more than passing.", "energies": {"barrier_from_above_eV": {"r²SCAN+rVV10": 2.14, "HSE06+rVV10": 2.11, "rev-vdW-DF2": 2.06, "RPBE": 2.03}, "binding_energy_eV": {"r²SCAN+rVV10": 6.6, "HSE06+rVV10": 6.24, "rev-vdW-DF2": 6.11, "RPBE": 5.32}, "top_over_the_free_atom_eV": {"r²SCAN+rVV10": -4.46, "HSE06+rVV10": -4.13, "rev-vdW-DF2": -4.04, "RPBE": -3.3}, "deepest_minimum_over_the_solid_metal_eV": {"r²SCAN+rVV10": -4.37}, "top_over_the_solid_metal_eV": {"r²SCAN+rVV10": -2.22}, "deepest_minimum_over_an_adatom_on_the_perfect_sheet_eV": {"r²SCAN+rVV10": -5.41, "HSE06+rVV10": -5.34, "rev-vdW-DF2": -5.19, "RPBE": -4.97}, "top_over_an_adatom_on_the_perfect_sheet_eV": {"r²SCAN+rVV10": -3.26, "HSE06+rVV10": -3.23, "rev-vdW-DF2": -3.13, "RPBE": -2.94}}, "agreement": {"barrier_from_above": "The 4 functionals span 0.11 eV (5% of r²SCAN+rVV10's value), and agree on the sign.", "binding_energy": "The 4 functionals span 1.28 eV (19% of r²SCAN+rVV10's value), and agree on the sign.", "top_over_the_free_atom": "The 4 functionals span 1.16 eV (26% of r²SCAN+rVV10's value), and agree on the sign."}, "rates": {"about": "log₁₀ of the passages a second of an atom at the upper landing, by Arrhenius's law with an assumed, and not calculated, attempt frequency of 10¹³ per second. It leaves out getting away on the far side, and the atom's leaving by easier ways.", "at_100_C": {"r²SCAN+rVV10": -15.9, "HSE06+rVV10": -15.5, "rev-vdW-DF2": -14.8, "RPBE": -14.4, "spread_in_decades": 1.5}, "at_400_C": {"r²SCAN+rVV10": -3.0, "HSE06+rVV10": -2.8, "rev-vdW-DF2": -2.4, "RPBE": -2.2, "spread_in_decades": 0.8}}, "landing_from_above": {"height_A": 1.24, "nearest_neighbours_A": {"N": [2.25, 2.25, 2.25, 2.25]}, "guest_hirshfeld_moment_muB": 0.0, "guest_bader_charge_e": 1.53, "largest_move_of_a_sheet_atom_A": 0.38, "cell_moment_muB": {"r²SCAN+rVV10": 0.0, "HSE06+rVV10": 0.0, "rev-vdW-DF2": 0.0, "RPBE": 0.0}, "work_function_of_the_upper_face_eV": 3.37}, "top_of_the_path": {"height_A": 0.0, "nearest_neighbours_A": {"N": [2.14, 2.14, 2.14, 2.14], "C": [2.68, 2.68, 2.68, 2.68]}, "guest_hirshfeld_moment_muB": 0.0, "guest_bader_charge_e": 1.55, "largest_move_of_a_sheet_atom_A": 0.52, "cell_moment_muB": {"r²SCAN+rVV10": 0.0, "HSE06+rVV10": 0.0, "rev-vdW-DF2": 0.0, "RPBE": 0.0}, "work_function_of_the_upper_face_eV": 4.09, "energy_of_bending_the_sheet_alone_eV": 1.48}, "path": {"about": "From above to below, in r²SCAN+rVV10, without the finer mesh. Energies count from the landing from above, and the images' include the smearing's entropy.", "steps": [{"minimum_eV": 0.0, "height_A": 1.24, "nearest_neighbours_A": {"N": [2.25, 2.25, 2.25, 2.25]}}, {"hop": "climbed", "top_eV": 2.16, "images_height_A": [1.24, 1.15, 0.0, -1.0, -1.18, -1.24], "images_eV": [0.0, 0.18, 2.16, 0.46, 0.11, 0.0], "images_cell_moment_muB": [0, 0, 0, 0, 0, 0]}, {"minimum_eV": 0.0, "height_A": -1.24, "nearest_neighbours_A": {"N": [2.25, 2.25, 2.25, 2.25]}}], "crosses_this_far_from_the_axis_A": 0.0}, "structures": {"about": "Cartesian positions in Å, from r²SCAN+rVV10, of the guest and of 24 of the sheet's atoms about its way.", "cell": [[14.728, 0.0, 0.0], [-7.364, 12.755, 0.0], [0.0, 0.0, 14.0]], "empty": ["C -1.75 2.47 -0.07", "N -0.57 1.83 -0.15", "C -1.82 3.90 -0.04", "C 1.82 -3.90 0.04", "N 0.57 -1.83 0.15", "C 1.75 -2.47 0.06", "N 1.87 0.43 -0.15", "C 3.02 -0.27 -0.07", "C 0.58 2.49 -0.12", "C 1.87 1.75 -0.12", "C 0.62 3.91 -0.06", "C 2.99 -1.72 0.00", "C 4.29 0.38 -0.04", "C 3.08 2.50 -0.06", "C -4.29 -0.38 0.04", "C -4.30 -1.79 0.05", "C -3.08 -2.50 0.06", "C -3.02 0.27 0.06", "N -1.87 -0.43 0.15", "C -2.99 1.72 0.00", "C -0.62 -3.91 0.06", "C 0.60 -4.62 0.04", "C -1.87 -1.75 0.12", "C -0.58 -2.49 0.12"], "landing_from_above": ["Ca 0.01 0.02 1.39", "C -1.76 2.48 0.12", "N -0.56 1.86 0.23", "C -1.82 3.90 0.01", "C 1.82 -3.90 0.04", "N 0.56 -1.86 0.27", "C 1.76 -2.48 0.15", "N 1.89 0.45 0.23", "C 3.03 -0.28 0.12", "C 0.62 2.53 0.08", "C 1.88 1.80 0.09", "C 0.63 3.93 -0.04", "C 2.99 -1.73 0.14", "C 4.29 0.38 0.01", "C 3.08 2.51 -0.04", "C -4.29 -0.38 0.04", "C -4.31 -1.79 0.00", "C -3.08 -2.51 0.01", "C -3.03 0.28 0.15", "N -1.89 -0.44 0.27", "C -2.99 1.73 0.14", "C -0.64 -3.93 0.01", "C 0.60 -4.63 0.00", "C -1.88 -1.80 0.14", "C -0.62 -2.53 0.14"], "top_of_the_path": ["Ca 0.00 0.00 0.00", "C -1.79 2.50 -0.28", "N -0.63 1.94 -0.65", "C -1.83 3.92 -0.21", "C 1.83 -3.92 0.21", "N 0.63 -1.94 0.65", "C 1.79 -2.50 0.29", "N 1.99 0.43 -0.65", "C 3.06 -0.30 -0.28", "C 0.61 2.54 -0.58", "C 1.90 1.80 -0.58", "C 0.64 3.94 -0.38", "C 3.00 -1.73 0.00", "C 4.31 0.37 -0.21", "C 3.09 2.52 -0.38", "C -4.32 -0.37 0.21", "C -4.32 -1.79 0.27", "C -3.09 -2.52 0.38", "C -3.06 0.30 0.29", "N -1.99 -0.43 0.65", "C -3.00 1.73 0.00", "C -0.64 -3.94 0.38", "C 0.61 -4.63 0.27", "C -1.90 -1.80 0.58", "C -0.61 -2.54 0.58"]}, "run_times": ["relaxation with r²SCAN+rVV10 in our DFT code (2 atoms): 4 s on 8 vCPUs (AMD EPYC).", "starting structures, relaxed by the learned potential PET-MAD-S 1.6 (70 atoms): 80 s on 4 vCPUs (AMD EPYC).", "r²SCAN+rVV10 relaxations in our DFT code, with searches for lower electronic states, 7 runs (70 to 71 atoms): 112 to 230 s each on 16 vCPUs (AMD EPYC).", "a search for resting places and paths, by the learned potential PET-MAD-S 1.6 (71 atoms): 273 s on 8 vCPUs (Intel Xeon).", "r²SCAN+rVV10 climbing elastic band in our DFT code, with a search for lower electronic states at its top (71 atoms): 188 s on 16 vCPUs (AMD EPYC).", "single points in our DFT code, with searches for lower electronic states, by r²SCAN+rVV10, rev-vdW-DF2, RPBE, 4 runs (1 to 71 atoms): 54 to 377 s each on 16 vCPUs (AMD EPYC).", "HSE06+rVV10 single point in our DFT code, started from r²SCAN+rVV10's, with searches for lower electronic states, 4 runs (1 to 71 atoms): 23 to 43 s each on one H200.", "single points in our DFT code, with searches for lower electronic states, by r²SCAN+rVV10 (70 atoms): 107 s on 16 vCPUs (AMD EPYC).", "r²SCAN+rVV10 relaxation of the solid metal in our DFT code (1 atoms): 44 s on 8 vCPUs (AMD EPYC)."]}